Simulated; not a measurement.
{"material": "β-Al₁.₂₅In₀.₂₅Ga₀.₅O₃/β-Ga₂O₃ on β-Al₁.₂₅In₀.₂₅Ga₀.₅O₃(−201)", "family": "junctions of β-Ga₂O₃'s alloys", "design": {"substrate": "beta-Al1.25In0.25Ga0.5O3", "face": "-201", "first": "beta-Al1.25In0.25Ga0.5O3", "second": "beta-Ga2O3"}, "junction": "β-Al₁.₂₅In₀.₂₅Ga₀.₅O₃/β-Ga₂O₃ on β-Al₁.₂₅In₀.₂₅Ga₀.₅O₃(−201)", "structure": "β-gallia", "substrate": "β-Al₁.₂₅In₀.₂₅Ga₀.₅O₃", "face": "(−201)", "method": {"program": "dft", "version": "0.2.0 for most permittivities and relaxations of superlattices", "settings": "PAW at 520 eV. Each layer is relaxed in r²SCAN as a strained bulk crystal. Its band edges are those of a dielectric-dependent hybrid, which is PBE0 with its share of exact exchange set once to the inverse of the layer's electronic permittivity in r²SCAN. r²SCAN adds the shifts from a finer k-mesh and from spin–orbit coupling. The potentials at the atoms of an r²SCAN superlattice line up the two layers, whose middles are held while the interfaces relax, and the barriers are the mean of its two interfaces'."}, "check_against_measurements": {"summary": "The barrier for electrons was compared with 10 measured junctions of β-(Al,Ga)₂O₃ on β-Ga₂O₃ (Bhuiyan et al., 2020, 2021 and 2023; Wakabayashi et al., 2018), each a valence offset from photoemission plus measured gaps, with up to 52% Al, which was rounded to eighths. Its mean error was 0.07 eV in a value and 0.12 eV in a change between two junctions, but nine of the ten come from one laboratory and are uncertain by 0.15 to 0.2 eV, and four are on (100), which isn't offered here since its calculated value depends by up to 0.2 eV on where the alloy's cell is cut. The barrier for holes, on which the type of alignment rests, failed its check, and the face's effect, alloys with In or more Al, other substrates and the gaps are unchecked.", "properties": {"barrier for electrons": {"bar": "met", "least_change_taken_as_resolved": "0.2 eV"}}, "failed": {"barrier for holes": "an error in a change of 0.133 eV, against a bar of 0.06 and 0.125 for predicting no change"}}, "warnings": "An alloy is one small ordered cell, the interfaces are undoped, and the atoms don't vibrate. Whether a layer could be grown, or would relax its strain, separate or take another structure, is untested.", "definitions": "The barrier for electrons is the second layer's conduction edge less the first's, and that for holes is the first's valence edge less the second's. Of the four methods, the last is the result, and the only one that the check against measurements speaks of. The substrate only sets the lattice in the plane. Strain is positive under tension, against a lattice that in an alloy is interpolated linearly between calculated ones.", "barriers_from_the_first_layer_into_the_second_eV": {"r²SCAN": {"electrons": -0.717, "holes": 0.169}, "HSE06": {"electrons": -0.634, "holes": 0.151}, "dielectric-dependent hybrid": {"electrons": -0.764, "holes": -0.095}, "that hybrid with spin–orbit coupling": {"electrons": -0.765, "holes": -0.095}}, "calculated_alignment": "between straddling and staggered, as one barrier is under 0.1 eV", "layers": [{"material": "β-Al₁.₂₅In₀.₂₅Ga₀.₅O₃", "is_an_ordered_model_of_an_alloy": true, "strains_along_the_cell_vectors_in_the_plane_percent": [0.0, 0.0], "principal_strains_in_the_plane_percent": [-0.0, 0.0], "strain_along_the_growth_percent": 0.03, "mean_bonds_A": {"In–O": 2.126, "Al–O": 1.95, "Al–O in tetrahedra": 1.782, "Ga–O in tetrahedra": 1.837}, "electronic_permittivity_r2scan": 3.31, "share_of_exact_exchange": 0.302, "orbitals_of_the_edges_r2scan": {"valence": {"O 2p": 0.978, "Al 3p": 0.013}, "conduction": {"O 2s": 0.278, "O 2p": 0.115, "In 5s": 0.178, "In 5p": 0.007, "Al 3s": 0.152, "Al 3p": 0.015, "Ga 4s": 0.251}}, "gap_eV": {"r²SCAN": 3.642, "HSE06": 4.74, "dielectric-dependent hybrid": 6.012, "that hybrid with spin–orbit coupling": 6.013}, "structure_before_relaxing_A": {"symbols": ["O", "O", "O", "O", "O", "O", "O", "O", "O", "O", "O", "O", "In", "Al", "Al", "Al", "Al", "Ga", "Al", "Ga"], "cell": [[14.651088, 0.0, 0.0], [0.0, 3.005, 0.0], [3.392068, 0.0, 4.634212]], "positions": [[3.270717, 0.0, 1.005624], [10.596261, 1.5025, 1.005624], [12.979914, 0.0, 1.019527], [5.65437, 1.5025, 1.019527], [8.165838, 0.0, 1.228066], [15.491382, 1.5025, 1.228066], [9.877318, 0.0, 3.406146], [2.551774, 1.5025, 3.406146], [5.063242, 0.0, 3.614686], [12.388787, 1.5025, 3.614686], [14.772439, 0.0, 3.628588], [7.446895, 1.5025, 3.628588], [5.001722, 0.0, 0.027805], [12.327267, 1.5025, 0.027805], [13.041434, 0.0, 4.606407], [5.715889, 1.5025, 4.606407], [14.638437, 0.0, 1.784172], [7.312892, 1.5025, 1.784172], [3.40472, 0.0, 2.850041], [10.730264, 1.5025, 2.850041]]}, "structure_after_relaxing_A": {"symbols": ["O", "O", "O", "O", "O", "O", "O", "O", "O", "O", "O", "O", "In", "Al", "Al", "Al", "Al", "Ga", "Al", "Ga"], "cell": [[14.651088, 0.0, 0.0], [0.0, 3.005, 0.0], [3.422596, 0.0, 4.6356]], "positions": [[3.061523, 0.0, 1.093968], [10.711436, 1.5025, 0.920294], [13.019776, -0.0, 0.953497], [5.73129, 1.5025, 1.201959], [8.34418, -0.0, 1.187879], [15.372522, 1.5025, 1.263344], [10.072049, -0.0, 3.341979], [2.535779, 1.5025, 3.405126], [4.868585, 0.0, 3.73713], [12.549376, 1.5025, 3.644503], [14.825012, 0.0, 3.584198], [7.254256, 1.5025, 3.604043], [4.96872, 0.0, 0.012117], [12.364194, 1.5025, -0.038933], [13.20154, -0.0, 4.596352], [5.55043, 1.5025, 4.661536], [14.599445, -0.0, 1.779949], [7.444298, 1.5025, 1.753346], [3.312748, -0.0, 2.885083], [10.949687, 1.5025, 2.768632]]}}, {"material": "β-Ga₂O₃", "is_an_ordered_model_of_an_alloy": false, "strains_along_the_cell_vectors_in_the_plane_percent": [-0.58, -1.12], "principal_strains_in_the_plane_percent": [-1.12, -0.58], "strain_along_the_growth_percent": 0.64, "mean_bonds_A": {"Ga–O": 1.989, "Ga–O in tetrahedra": 1.84}, "electronic_permittivity_r2scan": 3.76, "share_of_exact_exchange": 0.266, "orbitals_of_the_edges_r2scan": {"valence": {"O 2p": 0.987, "Ga 3d": 0.007}, "conduction": {"O 2s": 0.321, "O 2p": 0.009, "Ga 4s": 0.655, "Ga 4p": 0.015}}, "gap_eV": {"r²SCAN": 3.093, "HSE06": 4.257, "dielectric-dependent hybrid": 5.153, "that hybrid with spin–orbit coupling": 5.153}, "structure_before_relaxing_A": {"symbols": ["O", "O", "O", "O", "O", "O", "O", "O", "O", "O", "O", "O", "Ga", "Ga", "Ga", "Ga", "Ga", "Ga", "Ga", "Ga"], "cell": [[14.651088, 0.0, 0.0], [0.0, 3.005, 0.0], [3.444226, 0.0, 4.714805]], "positions": [[3.282035, 0.0, 1.023113], [10.607579, 1.5025, 1.023113], [12.991388, 0.0, 1.037257], [5.665844, 1.5025, 1.037257], [8.17966, 0.0, 1.249423], [15.505204, 1.5025, 1.249423], [9.915654, 0.0, 3.465382], [2.59011, 1.5025, 3.465382], [5.103926, 0.0, 3.677548], [12.42947, 1.5025, 3.677548], [14.813279, 0.0, 3.691692], [7.487735, 1.5025, 3.691692], [5.002035, 0.0, 0.028289], [12.32758, 1.5025, 0.028289], [13.093279, 0.0, 4.686516], [5.767734, 1.5025, 4.686516], [14.658517, 0.0, 1.8152], [7.332973, 1.5025, 1.8152], [3.436797, 0.0, 2.899605], [10.762341, 1.5025, 2.899605]]}, "structure_after_relaxing_A": {"symbols": ["O", "O", "O", "O", "O", "O", "O", "O", "O", "O", "O", "O", "Ga", "Ga", "Ga", "Ga", "Ga", "Ga", "Ga", "Ga"], "cell": [[14.651088, 0.0, 0.0], [0.0, 3.005, 0.0], [3.400942, 0.0, 4.720759]], "positions": [[3.272348, 0.0, 1.020855], [10.597893, 1.5025, 1.020855], [12.982793, 0.0, 1.045993], [5.657249, 1.5025, 1.045993], [8.168448, 0.0, 1.245513], [15.493992, 1.5025, 1.245513], [9.883582, 0.0, 3.475247], [2.558038, 1.5025, 3.475247], [5.069237, 0.0, 3.674766], [12.394781, 1.5025, 3.674766], [14.779681, 0.0, 3.699905], [7.454137, 1.5025, 3.699905], [5.014171, 0.0, 0.010832], [12.339715, 1.5025, 0.010832], [13.037859, 0.0, 4.709928], [5.712315, 1.5025, 4.709928], [14.631822, 0.0, 1.841004], [7.306278, 1.5025, 1.841004], [3.420208, 0.0, 2.879755], [10.745752, 1.5025, 2.879755]]}}], "superlattice": {"thicknesses_A": {"β-Al₁.₂₅In₀.₂₅Ga₀.₅O₃": 13.9, "β-Ga₂O₃": 14.2}, "atoms_held": [1, 4, 7, 10, 13, 16, 19, 22, 25, 28, 31, 34, 37, 40, 43, 46, 49, 52, 55, 58, 61, 64, 67, 70, 73, 76, 79, 82, 85, 88, 91, 94, 97, 100, 103, 106, 109, 112, 115, 118], "structure_before_relaxing_A": {"symbols": ["O", "O", "O", "O", "O", "O", "O", "O", "O", "O", "O", "O", "O", "O", "O", "O", "O", "O", "O", "O", "O", "O", "O", "O", "O", "O", "O", "O", "O", "O", "O", "O", "O", "O", "O", "O", "In", "In", "In", "Al", "Al", "Al", "Al", "Al", "Al", "Al", "Al", "Al", "Al", "Al", "Al", "Ga", "Ga", "Ga", "Al", "Al", "Al", "Ga", "Ga", "Ga", "O", "O", "O", "O", "O", "O", "O", "O", "O", "O", "O", "O", "O", "O", "O", "O", "O", "O", "O", "O", "O", "O", "O", "O", "O", "O", "O", "O", "O", "O", "O", "O", "O", "O", "O", "O", "Ga", "Ga", "Ga", "Ga", "Ga", "Ga", "Ga", "Ga", "Ga", "Ga", "Ga", "Ga", "Ga", "Ga", "Ga", "Ga", "Ga", "Ga", "Ga", "Ga", "Ga", "Ga", "Ga", "Ga"], "cell": [[14.651088, 0.0, 0.0], [0.0, 3.005, 0.0], [5.819526, 0.0, 28.069077]], "positions": [[3.061523, 0.0, 1.093968], [6.484119, 0.0, 5.729568], [9.906715, 0.0, 10.365168], [10.711436, 1.5025, 0.920294], [14.134032, 1.5025, 5.555894], [2.90554, 1.5025, 10.191494], [13.019776, 0.0, 0.953497], [1.791284, 0.0, 5.589097], [5.21388, 0.0, 10.224697], [5.73129, 1.5025, 1.201959], [9.153886, 1.5025, 5.837559], [12.576482, 1.5025, 10.473159], [8.34418, 0.0, 1.187879], [11.766776, 0.0, 5.823479], [15.189372, 0.0, 10.459079], [0.721434, 1.5025, 1.263344], [4.14403, 1.5025, 5.898944], [7.566626, 1.5025, 10.534544], [10.072049, 0.0, 3.341979], [13.494645, 0.0, 7.977579], [16.917241, 0.0, 12.613179], [2.535779, 1.5025, 3.405126], [5.958375, 1.5025, 8.040726], [9.380971, 1.5025, 12.676326], [4.868585, 0.0, 3.73713], [8.291181, 0.0, 8.37273], [11.713777, 0.0, 13.00833], [12.549376, 1.5025, 3.644503], [15.971972, 1.5025, 8.280103], [4.74348, 1.5025, 12.915703], [14.825012, 0.0, 3.584198], [3.59652, 0.0, 8.219798], [7.019116, 0.0, 12.855398], [7.254256, 1.5025, 3.604043], [10.676852, 1.5025, 8.239643], [14.099448, 1.5025, 12.875243], [4.96872, 0.0, 0.012117], [8.391316, 0.0, 4.647717], [11.813912, 0.0, 9.283317], [18.18372, 1.5025, 28.030144], [1.135702, 1.5025, 4.596667], [4.558298, 1.5025, 9.232267], [13.20154, 0.0, 4.596352], [1.973048, 0.0, 9.231952], [5.395644, 0.0, 13.867552], [5.55043, 1.5025, 4.661536], [8.973026, 1.5025, 9.297136], [12.395622, 1.5025, 13.932736], [14.599445, 0.0, 1.779949], [3.370953, 0.0, 6.415549], [6.793549, 0.0, 11.051149], [7.444298, 1.5025, 1.753346], [10.866894, 1.5025, 6.388946], [14.28949, 1.5025, 11.024546], [3.312748, 0.0, 2.885083], [6.735344, 0.0, 7.520683], [10.15794, 0.0, 12.156283], [10.949687, 1.5025, 2.768632], [14.372283, 1.5025, 7.404232], [3.143791, 1.5025, 12.039832], [13.540136, 0.0, 14.927655], [16.941078, 0.0, 19.648414], [5.690932, 0.0, 24.369173], [6.214593, 1.5025, 14.927655], [9.615535, 1.5025, 19.648414], [13.016477, 1.5025, 24.369173], [8.599493, 0.0, 14.952793], [12.000435, 0.0, 19.673552], [15.401377, 0.0, 24.394311], [15.925037, 1.5025, 14.952793], [4.674891, 1.5025, 19.673552], [8.075833, 1.5025, 24.394311], [3.785148, 0.0, 15.152313], [7.18609, 0.0, 19.873072], [10.587032, 0.0, 24.593831], [11.110692, 1.5025, 15.152313], [14.511634, 1.5025, 19.873072], [17.912576, 1.5025, 24.593831], [5.500282, 0.0, 17.382047], [8.901224, 0.0, 22.102806], [12.302166, 0.0, 26.823565], [12.825826, 1.5025, 17.382047], [16.226768, 1.5025, 22.102806], [19.62771, 1.5025, 26.823565], [15.337025, 0.0, 17.581566], [18.737967, 0.0, 22.302325], [7.487821, 0.0, 27.023084], [8.011481, 1.5025, 17.581566], [11.412423, 1.5025, 22.302325], [14.813365, 1.5025, 27.023084], [10.396381, 0.0, 17.606705], [13.797323, 0.0, 22.327464], [17.198265, 0.0, 27.048223], [17.721925, 1.5025, 17.606705], [6.471779, 1.5025, 22.327464], [9.872721, 1.5025, 27.048223], [15.281959, 0.0, 13.917632], [4.031813, 0.0, 18.638391], [7.432755, 0.0, 23.35915], [7.956415, 1.5025, 13.917632], [11.357357, 1.5025, 18.638391], [14.758299, 1.5025, 23.35915], [8.654559, 0.0, 18.616728], [12.055501, 0.0, 23.337487], [15.456443, 0.0, 28.058246], [15.980103, 1.5025, 18.616728], [19.381045, 1.5025, 23.337487], [8.130899, 1.5025, 28.058246], [10.248522, 0.0, 15.747804], [13.649464, 0.0, 20.468563], [17.050406, 0.0, 25.189322], [17.574066, 1.5025, 15.747804], [6.32392, 1.5025, 20.468563], [9.724862, 1.5025, 25.189322], [13.687996, 0.0, 16.786555], [17.088938, 0.0, 21.507314], [5.838792, 0.0, 26.228073], [6.362452, 1.5025, 16.786555], [9.763394, 1.5025, 21.507314], [13.164336, 1.5025, 26.228073]]}, "structure_after_relaxing_A": {"symbols": ["O", "O", "O", "O", "O", "O", "O", "O", "O", "O", "O", "O", "O", "O", "O", "O", "O", "O", "O", "O", "O", "O", "O", "O", "O", "O", "O", "O", "O", "O", "O", "O", "O", "O", "O", "O", "In", "In", "In", "Al", "Al", "Al", "Al", "Al", "Al", "Al", "Al", "Al", "Al", "Al", "Al", "Ga", "Ga", "Ga", "Al", "Al", "Al", "Ga", "Ga", "Ga", "O", "O", "O", "O", "O", "O", "O", "O", "O", "O", "O", "O", "O", "O", "O", "O", "O", "O", "O", "O", "O", "O", "O", "O", "O", "O", "O", "O", "O", "O", "O", "O", "O", "O", "O", "O", "Ga", "Ga", "Ga", "Ga", "Ga", "Ga", "Ga", "Ga", "Ga", "Ga", "Ga", "Ga", "Ga", "Ga", "Ga", "Ga", "Ga", "Ga", "Ga", "Ga", "Ga", "Ga", "Ga", "Ga"], "cell": [[14.651088, 0.0, 0.0], [0.0, 3.005, 0.0], [5.819526, 0.0, 28.069077]], "positions": [[3.12146, 0.0, 1.124368], [6.484119, 0.0, 5.729568], [9.92139, 0.0, 10.36743], [10.745875, 1.5025, 0.950386], [14.134032, 1.5025, 5.555894], [2.895236, 1.5025, 10.228037], [13.028725, 0.0, 0.970096], [1.791284, 0.0, 5.589097], [5.2222, 0.0, 10.211618], [5.689886, 1.5025, 1.197589], [9.153886, 1.5025, 5.837559], [12.612527, 1.5025, 10.491824], [8.279442, 0.0, 1.231226], [11.766776, 0.0, 5.823479], [15.188773, 0.0, 10.438384], [0.689677, 1.5025, 1.286221], [4.14403, 1.5025, 5.898944], [7.576287, 1.5025, 10.556349], [10.070584, 0.0, 3.351198], [13.494645, 0.0, 7.977579], [16.736366, 0.0, 12.679292], [2.540669, 1.5025, 3.407019], [5.958375, 1.5025, 8.040726], [9.437539, 1.5025, 12.685851], [4.883761, 0.0, 3.753367], [8.291181, 0.0, 8.37273], [11.805303, 0.0, 12.961061], [12.560485, 1.5025, 3.64932], [15.971972, 1.5025, 8.280103], [4.608304, 1.5025, 12.94559], [14.829876, 0.0, 3.599567], [3.59652, 0.0, 8.219798], [6.903051, 0.0, 12.864612], [7.240676, 1.5025, 3.625604], [10.676852, 1.5025, 8.239643], [14.258069, 1.5025, 12.929388], [4.992724, 0.0, -0.034912], [8.391316, 0.0, 4.647717], [11.832192, 0.0, 9.301623], [18.212249, 1.5025, 28.050414], [1.135702, 1.5025, 4.596667], [4.557655, 1.5025, 9.252791], [13.205049, 0.0, 4.613108], [1.973048, 0.0, 9.231952], [5.26322, 0.0, 13.899552], [5.559593, 1.5025, 4.683599], [8.973026, 1.5025, 9.297136], [12.521634, 1.5025, 13.868824], [14.583411, 0.0, 1.811496], [3.370953, 0.0, 6.415549], [6.782819, 0.0, 11.052246], [7.384805, 1.5025, 1.782209], [10.866894, 1.5025, 6.388946], [14.331132, 1.5025, 11.067511], [3.336154, 0.0, 2.913089], [6.735344, 0.0, 7.520683], [10.213339, 0.0, 12.156918], [10.953572, 1.5025, 2.793808], [14.372283, 1.5025, 7.404232], [2.984871, 1.5025, 12.10688], [13.476688, 0.0, 14.895774], [16.941078, 0.0, 19.648414], [5.678158, 0.0, 24.369677], [6.175252, 1.5025, 14.898949], [9.615535, 1.5025, 19.648414], [13.028503, 1.5025, 24.330387], [8.588553, 0.0, 14.932312], [12.000435, 0.0, 19.673552], [15.38882, 0.0, 24.411573], [15.93147, 1.5025, 14.966865], [4.674891, 1.5025, 19.673552], [8.045931, 1.5025, 24.373724], [3.832879, 0.0, 15.114043], [7.18609, 0.0, 19.873072], [10.595381, 0.0, 24.610413], [11.14156, 1.5025, 15.143886], [14.511634, 1.5025, 19.873072], [17.897257, 1.5025, 24.571076], [5.49877, 0.0, 17.372936], [8.901224, 0.0, 22.102806], [12.483897, 0.0, 26.755493], [12.823736, 1.5025, 17.383769], [16.226768, 1.5025, 22.102806], [19.573833, 1.5025, 26.817109], [15.315423, 0.0, 17.572439], [18.737967, 0.0, 22.302325], [7.386019, 0.0, 27.089973], [7.998556, 1.5025, 17.575118], [11.412423, 1.5025, 22.302325], [14.946443, 1.5025, 26.998819], [10.389595, 0.0, 17.592581], [13.797323, 0.0, 22.327464], [17.305356, 0.0, 27.041668], [17.722447, 1.5025, 17.589234], [6.471779, 1.5025, 22.327464], [9.70444, 1.5025, 26.983574], [15.247093, 0.0, 13.951409], [4.031813, 0.0, 18.638391], [7.413807, 0.0, 23.338708], [7.924949, 1.5025, 13.893964], [11.357357, 1.5025, 18.638391], [14.762721, 1.5025, 23.336372], [8.652914, 0.0, 18.599889], [12.055501, 0.0, 23.337487], [15.577331, 0.0, 28.035116], [15.969231, 1.5025, 18.593996], [19.381045, 1.5025, 23.337487], [8.000496, 1.5025, 28.130703], [10.2583, 0.0, 15.718408], [13.649464, 0.0, 20.468563], [17.054227, 0.0, 25.193502], [17.611037, 1.5025, 15.71909], [6.32392, 1.5025, 20.468563], [9.690615, 1.5025, 25.134695], [13.664521, 0.0, 16.756604], [17.088938, 0.0, 21.507314], [5.782873, 0.0, 26.228027], [6.355439, 1.5025, 16.762202], [9.763394, 1.5025, 21.507314], [13.328223, 1.5025, 26.154911]]}}, "run_times": ["r²SCAN relaxation of a strained layer in the DFT code, 2 runs (20 atoms): 15 to 51 s each on 16 vCPUs (AMD EPYC, Intel Xeon).", "r²SCAN bands and permittivity of a strained layer in the DFT code, 2 runs (20 atoms): 40 to 63 s each on 16 vCPUs (AMD EPYC, Intel Xeon).", "r²SCAN, HSE06, dielectric-dependent hybrid and spin–orbit levels of a strained layer in the DFT code, 2 runs (20 atoms): 45 s each on 16 vCPUs (AMD EPYC).", "r²SCAN relaxation of the superlattice (120 atoms): 63 s on 16 vCPUs (AMD EPYC)."]}